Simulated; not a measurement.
{"material": "amorphous Bi₆₃Al₂₄Zn₁₃ oxide", "nominal_atomic_percent": {"Al": 9.86, "Bi": 25.87, "O": 58.93, "Zn": 5.34}, "how_its_cells_were_made": "The learned potential PET-MAD-S 1.6 cooled 6 melts of about 101 atoms (starting temperature 3800 to 4200 K) at 83 to 93 K/ps, with its pressure corrected to DFT's, to 45% of their starting temperature, and then to 300 K in a few ps. VASP, in r²SCAN+rVV10 without spin, then relaxed each glass's atoms and volume at 0 K. Springs kept the hot anions from pairing. So fast a quench leaves more disorder than a real glass has, and the composition may really crystallise or unmix.", "cells": 6, "density": {"method": "The volume that VASP's r²SCAN+rVV10 gave after the learned potential's quench.", "known_error": "It was 4% from the measured density (root mean square) in 45 oxide glasses and dense films.", "g_per_cm3": 7.32}, "thermal_conductivity": {"method": "Calculated by the harmonic theory of Allen and Feldman, in r²SCAN+rVV10 without spin, by our plane-wave PAW DFT code. That relaxed each cell's atoms again at its volume, to 0.003 eV/Å, and found its force constants by perturbation theory, at 500 eV and Γ. They were interpolated to 4×4×4 wavevectors, with the long-ranged forces of the Born charges. A mode's diffusivity sums its couplings to the others by the heat flux, and we gave that sum's delta function a Gaussian's standard deviation of 0.88 to 0.92 meV, which is four spacings of the lower half of the modes. The modes have Bose–Einstein statistics, and the structure is frozen at every temperature. Anharmonicity, the long free paths of sound waves, any electrons' heat and a film's interfaces are left out.", "known_error": "It usually reads low, and it failed its check on films. For about 55 bulk oxide glasses at room temperature, it gave a median 0.8 of the measured value, and 0.65 to 1.1 for eight in ten. About a quarter of those were measured as diffusivities, which we multiplied by our own heat capacities. For 19 oxide and nitride films the median was 0.8 too, but that range was 0.5 to 1.6, and it predicted the changes between one laboratory's films no better than assuming none. In–Zn and In–Ga–Zn oxides read 0.45 to 0.75, and no oxide of Hf or Zr could be checked. Other temperatures are nearly unchecked, and the cold values can be much lower still, as Si₃N₄'s was at 100 K.", "numerical_tests": "In tests on three to fourteen oxide cells each, other k-points, a higher cutoff or HSE06 moved the value at 300 K by under 2%. Twice the atoms moved Al₂O₃'s by 2%, and SiO₂'s by −1 ± 8%. VASP's force constants, with our own sum, agreed within 3% in two cells.", "cautions": ["Some of these results are doubtful; see the notes after them."], "at_300_k_w_per_m_k": 0.513, "its_standard_error_over_the_cells": 0.01, "by_cell_at_300_k_w_per_m_k": {"1": 0.532, "2": 0.498, "3": 0.46, "4": 0.514, "5": 0.539, "6": 0.537}, "thermal_diffusivity_at_300_k_mm2_per_s": 0.246, "by_temperature_w_per_m_k": {"100 K": 0.281, "150 K": 0.372, "200 K": 0.437, "250 K": 0.482, "300 K": 0.513, "400 K": 0.551, "500 K": 0.572, "600 K": 0.584}, "notes_on_the_results": {"cautions": ["In cells 1 and 5, some interpolated modes away from Γ are imaginary, and are left out."]}}, "minimum_thermal_conductivity": {"method": "Cahill and Pohl's formula, for comparison, with the speeds of sound from Voigt's averages of VASP's r²SCAN+rVV10 elastic constants. For those a learned potential proposed how the ions follow a strain.", "known_error": "For about 75 oxides and nitrides, the value at 300 K was a median 1.0 times the measured one, and 0.7 to 1.6 for eight in ten. Such cells' Young's moduli average about a fifth under the measured ones, so the speeds are probably a tenth low.", "longitudinal_and_transverse_speeds_km_per_s": [3.23, 1.79], "at_300_k_w_per_m_k": 0.58, "at_high_temperature_w_per_m_k": 0.6}, "thermodynamics": {"method": "Our harmonic sums over the same r²SCAN+rVV10 modes of our DFT code, at constant volume.", "known_error": "They weren't checked against measurements. They leave out anharmonicity, expansion, the glass transition and the configurational entropy.", "heat_capacity_j_per_g_k": {"100 K": 0.145, "150 K": 0.197, "200 K": 0.235, "250 K": 0.264, "300 K": 0.285, "400 K": 0.311, "500 K": 0.326, "600 K": 0.335}, "vibrational_entropy_at_300_k_j_per_k_and_mole_of_atoms": 25.3, "zero_point_energy_mev_per_atom": 59.4}, "vibrations": {"method": "Our sums over the same harmonic r²SCAN+rVV10 modes and Allen–Feldman diffusivities of our DFT code, with the cells pooled. A participation ratio is 1 where all atoms share a mode's energy equally.", "known_error": "They weren't checked against measurements. In four cells of various glasses, VASP's wavenumbers agreed within about 5 cm⁻¹ (root mean square). So small a cell describes the lowest band poorly, and overstates a localised mode's participation ratio.", "columns": ["per cent of the modes", "their mean diffusivity in mm²/s", "per cent of the conductivity at 300 K", "their mean participation ratio at Γ", "per cent of the infrared intensity at Γ, by the Born charges of every cell"], "by_wavenumber_per_cm": {"0 to 50": [6.1, 0.402, 12.6, 0.2, 0.6], "50 to 100": [13.6, 0.252, 17.4, 0.23, 1.9], "100 to 150": [10.6, 0.199, 10.4, 0.29, 3.8], "150 to 200": [8.7, 0.234, 9.8, 0.35, 6.9], "200 to 250": [7.7, 0.261, 9.4, 0.33, 8.6], "250 to 300": [6.6, 0.273, 7.9, 0.32, 8.0], "300 to 350": [6.1, 0.265, 6.8, 0.29, 7.5], "350 to 400": [6.2, 0.271, 6.6, 0.3, 8.6], "400 to 450": [6.1, 0.25, 5.5, 0.27, 8.1], "450 to 500": [5.7, 0.247, 4.8, 0.25, 10.6], "500 to 550": [4.9, 0.233, 3.5, 0.22, 6.4], "550 to 600": [3.8, 0.186, 2.0, 0.17, 5.1], "600 to 650": [3.4, 0.134, 1.1, 0.13, 4.3], "650 to 700": [2.8, 0.122, 0.8, 0.1, 4.9], "700 to 750": [2.9, 0.089, 0.5, 0.09, 4.7], "750 to 800": [2.6, 0.111, 0.5, 0.08, 5.0], "800 to 850": [1.4, 0.089, 0.2, 0.05, 3.2], "850 to 900": [0.7, 0.031, 0.0, 0.03, 1.0], "900 to 950": [0.2, 0.017, 0.0, 0.02, 0.5]}}, "dielectric_response": {"method": "Perturbation theory in r²SCAN+rVV10 by our DFT code, on a shifted 2×2×2 mesh, with the ions' part from the harmonic modes at Γ. One soft mode can dominate that part in a cell, so these are medians over every cell.", "known_error": "These weren't themselves checked against measurements. In 356 oxide cells both constants were a median 2% above those of a method in VASP, whose static constant erred by about 25% against measured oxides. That one was 1.6 to 1.8 times too high for five of nine films with much La or Zr, and only 0.4 to 0.6 of the four highest measured constants, those of Nb₂O₅, SrTa₂O₆, LaLuO₃ and a bismuth borate.", "electronic_dielectric_constant": 4.65, "static_dielectric_constant": 22.9, "mean_born_charges_e": {"Al": 2.84, "Bi": 3.84, "O": -2.36, "Zn": 2.19}}, "run_times": ["r²SCAN+rVV10 relaxation, perturbation theory with a field and Allen–Feldman sums in our DFT code, 6 runs (100 to 102 atoms): 676 to 809 s each on 16 vCPUs (AMD EPYC)."]}